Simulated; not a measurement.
{"material": "Pnma Co₂Si(100) on Fd-3m C(100)", "family": "metals on semiconductors and insulators", "design": {"substrate": "C", "film": "Co2Si", "fit": 1}, "method": "One abrupt interface between two stoichiometric slabs in vacuum, at 0 K, with the film strained to the substrate. Indices are on the axes of each space group's standard setting. Each crystal was relaxed beforehand in r²SCAN+rVV10 in VASP. The learned potential PET-MAD ranked its faces and endings, and with D3 chose the arrangement, and but for magnetic metals and some other magnets set the film's thinning and inner displacements and each slab's far face, which DFT holds as they are. r²SCAN+rVV10 in our DFT code (PAW, 480 eV, dipole correction) relaxed up to 6 Å on each side of the interface, and the same atoms of each slab alone, for up to three pairs of endings. The values are those of the pair with the highest work of separation less the cost of its two cuts, which is the potential's less what the bare slabs gain in DFT. Band edges are those of the unstrained bulk crystals in HSE06, plus any spin–orbit shift from r²SCAN in VASP, lined up by the atoms' potentials in each slab's middle, and followed to the interface along any field there.", "check_against_measurements": {"summary": "The barriers were compared with published measurements on 249 pairs, whatever face was measured and with a pair's two barriers related by its measured gap, and were 0.45 eV off for electrons and 0.53 for holes (root mean square), with the largest misses on wide gaps. Their differences between two substrates under one metal beat predicting none, though for electrons only narrowly without the gaps of over 5 eV, but those between two metals on one substrate didn't: they were 0.44 eV off against 0.38, though 70% of those measured at 0.2 eV or more had the right sign. The works were compared with those of 62 pairs, mostly from liquid drops on ceramics or glass and then raised by 28% (the median by which the solid metals' calculated surface energies exceed their liquids' measured surface tensions), and were 0.76 J/m² too high on average, most of all on nitrides, SiC and diamond, and their differences were worse than predicting none (1.04 against 0.54 J/m²). The dipole is unchecked. Where two metals' barriers were calculated to differ by 0.65 eV or more, the measured difference was typically a third of that, so a ranking of metals is the calculation's, and may not hold in real contacts. The 25 electron barriers that were calculated at 0.6 eV or less, with 1.5 eV or more for holes, were 0.5 eV too low on average. About a fifth of the library was added after this comparison: most of its magnets, ordered alloys and semimetals, every crystal of over 24 atoms, and those with Pr, Nd or a noble gas. Eleven electron barriers with those metals, seven of them Cr's, were then 0.77 eV off, or 0.43 without Cr on BN, which was 2.2 eV too low. Three more were stopped unfinished.", "properties": {"electron barrier": {"bar": "missed, with an error in a change of substrate of 0.63 eV, against a bar of 0.40 and 1.31 for predicting no change", "least_change_taken_as_resolved": "0.65 eV"}, "hole barrier": {"bar": "missed, with an error in a change of substrate of 0.80 eV, against a bar of 0.40 and 1.71 for predicting no change", "least_change_taken_as_resolved": "0.8 eV"}}, "failed": {"a barrier's change between two metals on one substrate": "an error of 0.44 eV, against a bar of 0.40 and 0.38 for predicting no change", "work of separation": "an error in a change of 1.04 J/m², against a bar of 0.45 and 0.54 for predicting no change"}}, "known_limit": "Against measurements of liquid metals on crystals with a gap, this method's works of separation did worse than predicting no change. They are those of ideal, clean faces, and can be many times the measured ones, above all on diamond, SiC and nitrides. Our DFT code often warns that a k-mesh, which is shifted off Γ, lacks the crystal's symmetry. For 107 bulk crystals with that warning, the HSE06 gaps were within 0.1 eV of VASP's. Its effect on the slabs is untested.", "warnings": ["Co₂Si is taken to have no magnetic order, and so has no spin here, whether or not r²SCAN would give it a moment.", "Nothing tests how far the two crystals would react in time, or whether this interface could be grown. Other faces, endings or oxygen contents can give very different values."], "caution": "Some of these results are doubtful; see the notes after them.", "substrate": {"formula": "C", "space_group": "Fd-3m", "lattice_lengths_A": [3.559, 3.559, 3.559], "face": "(100)", "cells_in_the_ending": 1, "outer_planes_before_relaxing": "C, C at 0.9 Å, C at 1.8 Å, C at 2.7 Å", "hse06_gap_eV": 5.3, "r2scan_rvv10_gap_without_spin_orbit_coupling_eV": 4.34, "spin_orbit_coupling_included": false, "bare_ionisation_energy_eV": 6.31, "bare_electron_affinity_eV": 1.01}, "film": {"formula": "Co2Si", "space_group": "Pnma", "lattice_lengths_A": [4.798, 3.659, 6.982], "face": "(100)", "cells_in_the_ending": 1, "outer_planes_before_relaxing": "Co, Co at 0.4 Å, CoSi at 1.1 Å, CoSi at 1.7 Å", "on_the_relaxed_bare_face": "each element's outermost atom lies at a depth of 0.0 Å for Co and 0.8 Å for Si", "note": "The lattice lengths are the unstrained crystal's, and the bare levels the strained film's.", "bare_work_function_eV": 4.05}, "fit": "1 cell of Co₂Si(100) on 4 of C(100), with [010] along [001], in 25.3 Å² and 102 atoms; the film is strained by +1.9% and −2.8% in the plane and +0.7% along its normal", "values": {"electron_barrier_eV": 4.4, "hole_barrier_eV": 0.9, "work_of_separation_J_per_m2": 4.68, "shortest_distance_across_A": 1.89, "interface_dipole_eV": -1.36}, "standard_errors": {}, "definitions": {"electron_barrier_eV": "The substrate's conduction edge less the Fermi level.", "hole_barrier_eV": "The Fermi level less the substrate's valence edge.", "work_of_separation_J_per_m2": "The energy to part the interface into two relaxed slabs, with the film still strained.", "shortest_distance_across_A": "The shortest distance between an atom of the substrate and one of the film.", "interface_dipole_eV": "How far joining raises the film's levels against the substrate's, from where a common vacuum level puts them."}, "search": ["the learned potential PET-MAD, with D3's dispersion, relaxed 30 placings of 3 pairs of endings, and has a work of separation of 4.32 J/m² for this one", "C ends, before relaxing and in one cell of its face, in C, C at 0.9 Å, C at 1.8 Å, C at 2.7 Å", "Co₂Si ends, before relaxing and in one cell of its face, in Co, Co at 0.4 Å, CoSi at 1.1 Å, CoSi at 1.7 Å", "the far face of C, away from the interface, is capped with hydrogen, which the count of atoms includes"], "other_endings": ["in the same DFT with Co₂Si ending in Co, CoSi at 0.7 Å, CoSi at 1.3 Å, Co at 2.0 Å, which ranks 0.75 J/m² behind: electron barrier 4.60 eV, hole barrier 0.70 eV, dipole −1.20 eV and work of separation 3.79 J/m², with a bare work function of 4.41 eV for Co₂Si and Co–C nearest across (its joined cell's furthest atom, of C, moved 0.54 Å; less sure, for states deep in a bare slab's gap)", "in the same DFT with Co₂Si ending in CoSi, CoSi at 0.7 Å, Co at 1.4 Å, Co at 1.8 Å, which ranks 1.08 J/m² behind: electron barrier 4.21 eV, hole barrier 1.10 eV, dipole −0.47 eV and work of separation 3.60 J/m², with a bare work function of 4.75 eV for Co₂Si and Co–C nearest across (its joined cell's furthest atom, of C, moved 0.48 Å; less sure, for states deep in a bare slab's gap)"], "bonding": "shortest distance across 1.89 Å (Co–C, the film's atom first); contacts within 1.17 times their covalent radii and 0.7 Å of both atoms' shortest: Co–C 23.7 per nm² at 1.89–1.97 Å, Si–C 7.9 per nm² at 2.07–2.17 Å", "structure": {"cell_A": [[2.516, 2.516, 0.0], [-5.033, 5.033, 0.0], [0.0, 0.0, 40.32]], "symbols": "C C C C C C C C C C C C C C C C H H C C C C C C C C C C C C C C C C H H C C C C C C C C C C C C C C C C H H C C C C C C C C C C C C C C C C H H Co Si Si Co Co Co Co Si Si Co Co Co Co Si Si Co Co Co Co Si Si Co Co Co Co Si Si Co Co Co", "substrate_atoms": 72, "positions_from_the_learned_potential_A": [[-2.37, 3.78, 7.83], [-0.01, 5.03, 8.66], [-1.26, 2.52, 9.56], [-1.26, 3.77, 10.45], [-2.52, 3.77, 11.33], [-2.52, 2.52, 12.22], [-1.26, 2.52, 13.11], [-1.26, 3.77, 14.0], [-2.52, 3.77, 14.89], [-2.52, 2.52, 15.78], [-1.26, 2.52, 16.67], [-1.26, 3.78, 17.55], [-2.51, 3.79, 18.43], [-2.5, 2.56, 19.3], [-1.26, 2.52, 20.22], [-0.97, 3.78, 21.06], [-2.76, 3.78, 6.81], [-1.36, 3.77, 7.58], [-2.37, 6.29, 7.83], [-2.52, 5.03, 8.66], [-1.26, 5.03, 9.56], [-3.77, 3.77, 10.45], [-2.52, 6.29, 11.33], [-2.52, 5.03, 12.22], [-1.26, 5.03, 13.11], [-3.77, 3.77, 14.0], [-2.52, 6.29, 14.89], [-2.52, 5.03, 15.78], [-1.26, 5.03, 16.67], [-3.78, 3.78, 17.56], [-2.52, 6.29, 18.46], [-2.5, 5.03, 19.35], [-1.19, 5.04, 20.23], [-3.72, 3.77, 21.08], [-2.76, 6.29, 6.81], [-1.36, 6.29, 7.58], [0.15, 1.26, 7.83], [2.51, 2.52, 8.66], [-3.78, 5.03, 9.56], [-3.77, 6.29, 10.45], [-0.0, 1.26, 11.33], [0.0, 0.0, 12.22], [-3.77, 5.03, 13.11], [1.26, 1.26, 14.0], [0.0, 1.26, 14.89], [0.0, 0.0, 15.78], [-3.77, 5.03, 16.67], [-3.77, 6.28, 17.56], [-0.01, 1.24, 18.44], [2.5, 2.52, 19.35], [-3.78, 5.03, 20.25], [1.18, 1.27, 21.1], [-0.25, 1.26, 6.81], [1.15, 1.26, 7.58], [0.15, 3.78, 7.83], [-0.01, 2.52, 8.66], [1.26, 2.52, 9.56], [-1.26, 1.26, 10.45], [-0.0, 3.77, 11.33], [0.0, 2.52, 12.22], [1.26, 2.52, 13.11], [-1.26, 1.26, 14.0], [0.0, 3.77, 14.89], [0.0, 2.52, 15.78], [1.26, 2.52, 16.67], [1.26, 3.77, 17.55], [0.0, 3.78, 18.44], [-0.02, 2.48, 19.3], [1.19, 2.51, 20.24], [0.98, 3.78, 21.07], [-0.25, 3.78, 6.81], [1.15, 3.77, 7.58], [-1.3, 5.05, 33.51], [0.29, 3.46, 33.41], [-3.41, 4.64, 32.9], [-0.06, 1.3, 32.79], [-1.72, 2.96, 32.27], [-2.77, 6.53, 31.89], [0.57, 3.19, 31.17], [-1.11, 4.87, 31.15], [0.17, 1.07, 30.56], [-3.21, 4.44, 30.5], [-1.49, 2.73, 29.85], [-3.03, 6.79, 29.45], [-1.32, 5.07, 28.85], [0.34, 3.42, 28.7], [-3.44, 4.67, 28.22], [-0.06, 1.3, 28.09], [-1.75, 2.99, 27.46], [-2.77, 6.53, 27.03], [0.53, 3.21, 26.46], [-1.04, 4.82, 26.35], [0.17, 1.04, 25.84], [-3.14, 4.4, 25.83], [-1.35, 2.56, 24.71], [1.41, 2.26, 24.39], [-1.31, 5.11, 24.17], [0.05, 3.65, 23.0], [-3.77, 4.98, 23.84], [-0.12, 1.27, 22.56], [-2.38, 3.71, 22.49], [-2.52, 6.26, 22.44]], "relaxed_positions_A": [[-2.37, 3.78, 7.83], [-0.01, 5.03, 8.66], [-1.26, 2.52, 9.56], [-1.26, 3.77, 10.45], [-2.52, 3.77, 11.33], [-2.52, 2.52, 12.22], [-1.26, 2.52, 13.11], [-1.26, 3.77, 14.0], [-2.52, 3.77, 14.89], [-2.52, 2.52, 15.78], [-1.26, 2.52, 16.67], [-1.26, 3.78, 17.56], [-2.52, 3.77, 18.45], [-2.51, 2.52, 19.32], [-1.26, 2.51, 20.24], [-1.24, 3.77, 21.07], [-2.76, 3.78, 6.81], [-1.36, 3.77, 7.58], [-2.37, 6.29, 7.83], [-2.52, 5.03, 8.66], [-1.26, 5.03, 9.56], [-3.77, 3.77, 10.45], [-2.52, 6.29, 11.33], [-2.52, 5.03, 12.22], [-1.26, 5.03, 13.11], [-3.77, 3.77, 14.0], [-2.52, 6.29, 14.89], [-2.52, 5.03, 15.78], [-1.26, 5.03, 16.67], [-3.78, 3.78, 17.56], [-2.52, 6.3, 18.46], [-2.52, 5.03, 19.33], [-1.24, 5.03, 20.23], [-3.75, 3.76, 21.08], [-2.76, 6.29, 6.81], [-1.36, 6.29, 7.58], [0.15, 1.26, 7.83], [2.51, 2.52, 8.66], [-3.78, 5.03, 9.56], [-3.77, 6.29, 10.45], [-0.0, 1.26, 11.33], [0.0, 0.0, 12.22], [-3.77, 5.03, 13.11], [1.26, 1.26, 14.0], [0.0, 1.26, 14.89], [0.0, 0.0, 15.78], [-3.77, 5.03, 16.67], [-3.78, 6.29, 17.56], [-0.0, 1.25, 18.45], [2.51, 2.52, 19.34], [-3.78, 5.03, 20.25], [1.22, 1.27, 21.1], [-0.25, 1.26, 6.81], [1.15, 1.26, 7.58], [0.15, 3.78, 7.83], [-0.01, 2.52, 8.66], [1.26, 2.52, 9.56], [-1.26, 1.26, 10.45], [-0.0, 3.77, 11.33], [0.0, 2.52, 12.22], [1.26, 2.52, 13.11], [-1.26, 1.26, 14.0], [0.0, 3.77, 14.89], [0.0, 2.52, 15.78], [1.26, 2.52, 16.67], [1.26, 3.77, 17.55], [0.0, 3.77, 18.44], [-0.0, 2.51, 19.33], [1.23, 2.52, 20.26], [1.22, 3.78, 21.1], [-0.25, 3.78, 6.81], [1.15, 3.77, 7.58], [-1.17, 4.95, 33.53], [0.42, 3.36, 33.43], [-3.28, 4.54, 32.92], [0.06, 1.2, 32.81], [-1.6, 2.86, 32.29], [-2.65, 6.43, 31.91], [0.69, 3.09, 31.19], [-0.99, 4.77, 31.17], [0.3, 0.97, 30.58], [-3.08, 4.34, 30.52], [-1.37, 2.64, 29.88], [-2.91, 6.69, 29.47], [-1.19, 4.97, 28.87], [0.46, 3.32, 28.72], [-3.31, 4.57, 28.24], [0.07, 1.2, 28.11], [-1.65, 2.92, 27.48], [-2.67, 6.45, 27.02], [0.64, 3.13, 26.5], [-0.93, 4.72, 26.31], [0.26, 0.99, 25.85], [-3.04, 4.32, 25.83], [-1.32, 2.54, 24.83], [1.45, 2.33, 24.39], [-1.24, 5.04, 24.14], [0.05, 3.62, 22.8], [-3.74, 4.98, 23.88], [-0.04, 1.29, 22.61], [-2.45, 3.68, 22.55], [-2.51, 6.26, 22.47]], "largest_force_eV_per_A": 0.239}, "notes_on_the_results": {"warnings": ["Alone, the slab of C has states deep in its gap, as a face that isn't fully reconstructed does. Its bare levels, the dipole and the work may therefore be far from a real surface's, and so may the line-up where the crystals hardly bond.", "The joined cell has rearranged, moving an atom of Si in Co₂Si by 1.2 Å, and another search could end elsewhere.", "Co₂Si relaxed to a volume 6% under that of the measured structure from which it started."]}, "run_times": ["structure search with the learned potential PET-MAD and D3 (102 atoms): 294 s on 16 vCPUs (Intel Xeon).", "r²SCAN+rVV10 potentials and edges of a bulk crystal in our DFT code (2 atoms): 7 s on 16 vCPUs (AMD EPYC).", "HSE06 band edges of a bulk crystal in our DFT code (2 atoms): 4 s on 16 vCPUs (AMD EPYC).", "r²SCAN+rVV10 relaxation of a slab in our DFT code, 9 runs (30 to 102 atoms): 39 to 700 s each on 16 vCPUs (AMD EPYC, Intel Xeon).", "r²SCAN+rVV10 single point of a slab in our DFT code, 7 runs (30 to 102 atoms): 30 to 173 s each on 16 vCPUs (AMD EPYC, Intel Xeon)."]}